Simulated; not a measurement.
{"formula": "SiC", "space_group": "P6_3mc", "property": "a dopant's or impurity's charge states, levels and formation energy", "of": {"defect": "Y on Si's site", "site": ["Si", "2a", 0, 0, 0]}, "series": ["Guests on Si's site in SiC (P6_3mc)", "Y on Si's site in different crystals"], "results": {"r²SCAN": {"method": {"name": "r²SCAN supercell at one k-point, searched from several starting structures in PBEsol, corrected for its size, and set against HSE06's band edges, with the energies of the states that are stable or nearly so from a larger supercell of 184 atoms", "program": "VASP 6.6.1 for the supercells and the alignment of the band edges, and our DFT code for the host's permittivities, gap in HSE06 and competing phases, with our own scripts for the search, the relaxations and the size correction", "known_error": "As it's run here, 23 levels of single acceptors were 0.20 eV from measured ones on average, or 48% of their mean depth, and mostly too deep. It gave no value for 1 more, which may be the harder ones. The tests of the method as it's run here weren't blind: the calculation, and our rules for which values count, were refined after results on those cases had been seen, though nothing was fitted to them. With earlier builds and no larger supercell, a blind test missed our pass mark on 15 acceptors, whose depths were 0.20 eV from measured ones on average (75% of the mean depth), and mostly too large. Formation energies were checked only for 8 interstitial 3d metals in Si, and were 0.43 eV (16%) from measured ones on average, and mostly too low.", "formation_energies": "They are VASP's, all lowered by 0.01 eV, which is our DFT code's difference from it on single points at a charge of −1, each with its own elements. That is because VASP's PAW files here are lighter."}, "values": {"host_band_gap_in_HSE06_eV": 3.14, "stable_charges": [1, 0, -1], "transition_levels": [{"charges": "+1/0", "above_valence_band_eV": 0.45, "below_conduction_band_eV": 2.69}, {"charges": "0/-1", "above_valence_band_eV": 0.99, "below_conduction_band_eV": 2.15}], "formation_energy_with_fermi_level_at_valence_band_top_eV": {"+1": 4.28, "0": 4.73, "-1": 5.71}, "formation_energy_with_fermi_level_in_mid_gap_eV": 4.15, "growth_for_these_energies": {"favours_the_defect": "most", "chemical_potentials_from_elements_at_0_K_eV": {"Y": -1.23, "Si": -0.58}, "in_equilibrium_with": ["solid Y₄C₇ from the Materials Project", "solid Y₃Si₂C₂ from our own calculations"]}, "unpaired_electrons": {"+1": 2, "0": 1, "-1": 0}, "capture_of_a_carrier": {"charge_before": 0, "captures": "electron", "zero_phonon_line_eV": 2.15, "relaxation_energy_eV": 0.34, "mean_phonon_energy_meV": 70, "huang_rhys_factor": 4.8, "classical_barrier_to_nonradiative_capture_eV": 2.43, "emission_peak_if_radiative_eV": 1.81, "emission_width_at_300_K_eV": 0.39}}, "bader_charges": {"method": "Bader's partition of r²SCAN's density in our DFT code, on VASP's structures and spins, in units of e. They are usually much smaller than formal charges.", "by_the_cell's_charge": {"+1": {"guest": 1.86, "atom_that_it_replaces": 2.9, "nearest_neighbours": [{"element": "C", "count": 4, "mean_charge": -2.58, "in_the_perfect_crystal": -2.89}]}, "0": {"guest": 1.83, "atom_that_it_replaces": 2.9, "nearest_neighbours": [{"element": "C", "count": 4, "mean_charge": -2.7, "in_the_perfect_crystal": -2.89}]}, "−1": {"guest": 1.82, "atom_that_it_replaces": 2.9, "nearest_neighbours": [{"element": "C", "count": 4, "mean_charge": -2.82, "in_the_perfect_crystal": -2.89}]}}}, "second_code": {"method": "Our DFT code repeated the stable states in r²SCAN as single points on VASP's structures and spins, with its own PAW files and its own energies of the elements. It then searched each for a lower electronic state, with the spin free and the atoms held. The structures, the band edges, any change in a larger supercell and any hydrogen-like estimate are taken from the first calculation, so those aren't checked.", "levels_above_valence_band": {"(+1/0)": {"VASP_eV": 0.45, "dft_eV": 0.44, "difference_as_percent_of_the_gap": -0.3}, "(0/−1)": {"VASP_eV": 0.99, "dft_eV": 0.98, "difference_as_percent_of_the_gap": -0.3}}, "formation_energy_from_the_elements_in_mid_gap": {"VASP_eV": 3.5, "dft_eV": 3.5, "difference_as_percent": -0.3}, "search_by_charge": {"+1": "It found no state more than 0.05 eV lower.", "0": "It found no state more than 0.05 eV lower.", "−1": "It found no state more than 0.05 eV lower."}}, "g0w0": {"method": "Our DFT code ran G₀W₀ from r²SCAN, without spin–orbit coupling, on the host's own cell, with a k-mesh of 6×6×2, and on the defect's closed shells, with the supercell's 96 sites and one k-point. A closed shell's quasiparticle gives the level with the atoms held, and our own code corrects that for the cell's size, taking its charge as a point. VASP's energy of the relaxation that follows is added where an electron leaves, and subtracted where one arrives. A level that takes several electrons at once is the mean of its steps. These levels weren't converged in the cell's size or checked against measurements, and a d or f level can depend strongly on the functional from which G₀W₀ starts.", "host's_gap_eV": 3.47, "levels": {"(0/−1)": {"r²SCAN's_level_as_percent_of_HSE06's_gap": 31, "G₀W₀'s_level_above_its_valence_band_eV": 0.95, "as_percent_of_its_gap": 27, "steps": [{"from_charge": -1, "to_charge": 0, "G₀W₀'s_level_with_the_atoms_held_eV": 0.69, "r²SCAN's_relaxation_energy_eV": 0.28, "change_in_a_larger_supercell_eV": -0.02}]}}}}, "HSE06": {"method": {"name": "HSE06 supercell at one k-point, with the atoms relaxed from where r²SCAN left them after a search in PBEsol, and from its own state with a further hole, and corrected for its size, with r²SCAN's changes of energy in a larger supercell of 184 atoms", "program": "Our DFT code, after the semilocal runs in VASP 6.6.1, with our own scripts for the search, the relaxations and the size correction", "known_error": "As it's run here, 22 levels of single acceptors were 0.12 eV from measured ones on average, or 29% of their mean depth. It gave no value for 2 more, which may be the harder ones. The tests of the method as it's run here weren't blind: the calculation, and our rules for which values count, were refined after results on those cases had been seen, though nothing was fitted to them."}, "values": {"host_band_gap_eV": 3.14, "stable_charges": [1, 0, -1], "transition_levels": [{"charges": "+1/0", "above_valence_band_eV": 0.17, "below_conduction_band_eV": 2.96}, {"charges": "0/-1", "above_valence_band_eV": 0.79, "below_conduction_band_eV": 2.34}]}}, "DD-RSH-CAM": {"method": {"name": "DD-RSH-CAM supercell at one k-point, with the atoms relaxed from where r²SCAN left them after a search in PBEsol, and from its own state with a further hole, and corrected for its size, with r²SCAN's changes of energy in a larger supercell of 184 atoms", "program": "Our DFT code, after the semilocal runs in VASP 6.6.1, with our own scripts for the search, the relaxations and the size correction", "known_error": "As it's run here, 20 levels of single acceptors were 0.53 eV from measured ones on average, or 122% of their mean depth, and mostly too deep. We count that as a miss. It gave no value for 4 more, which may be the harder ones. The tests of the method as it's run here weren't blind: the calculation, and our rules for which values count, were refined after results on those cases had been seen, though nothing was fitted to them."}, "values": {"host_band_gap_eV": 3.34, "stable_charges": [1, 0, -1], "transition_levels": [{"charges": "+1/0", "above_valence_band_eV": 0.34, "below_conduction_band_eV": 2.99}, {"charges": "0/-1", "above_valence_band_eV": 0.97, "below_conduction_band_eV": 2.37}], "capture_of_a_carrier": {"charge_before": 0, "captures": "electron", "zero_phonon_line_eV": 2.37, "relaxation_energy_eV": 0.48, "mean_phonon_energy_meV": 75, "huang_rhys_factor": 6.4, "classical_barrier_to_nonradiative_capture_eV": 1.84, "emission_peak_if_radiative_eV": 1.88, "emission_width_at_300_K_eV": 0.47}}}}, "formation_energy_from_the_elements_in_mid_gap": {"about": "The guest comes from its element at 0 K, and any atom that it replaces returns to its own, so no compound limits their chemical potentials. The Fermi level is in the middle of HSE06's gap, and each method has its own lowest charge there. The elements have r²SCAN's structures and magnetic orders in each method, but for weak moments and moves worth under 0.05 eV, and any change that r²SCAN found in a larger supercell is added in each, unless the notes on HSE06 say otherwise. Unless it's noted otherwise, the r²SCAN and rev-vdW-DF2 values are VASP's, shifted by our DFT code's difference from it on single points in r²SCAN. The HSE06 value comes from the same code and supercells as its levels, with no dispersion forces. The rev-vdW-DF2 value comes from single points in VASP on r²SCAN's structures and spins, at each charge within 0.5 eV of the lowest in r²SCAN. HSE06's and rev-vdW-DF2's formation energies haven't been checked against measurements. HSE06's value rests on elemental Y, and a hybrid is poorly suited to a metal with partly filled d bands.", "r²SCAN": {"program": "VASP, shifted towards our DFT code", "charge": -1, "energy_eV": 3.5}, "HSE06": {"program": "our DFT code", "charge": -1, "energy_eV": 3.49, "by_charge_with_fermi_level_at_valence_band_top_eV": {"+1": 4.09, "0": 4.27, "−1": 5.06}}, "rev-vdW-DF2": {"program": "VASP, shifted towards our DFT code", "charge": -1, "energy_eV": 3.51}, "agreement": {"on_the_sign": "they agree", "spread_eV": 0.02, "spread_as_percent_of_the_mean_size": 1}}, "explaining_quantities": {"about": "These are for the first supercell, and the charges that came out stable, except those whose energy is only an estimate. Each functional relaxes from the last one's structure, and stops once it's predicted to gain under 8 meV more (16 in r²SCAN, after its first step), so distances may be a few hundredths of an Å off its own minimum, or still the last one's. One k-point can split bonds that should be equal, by as much as 6% for a soft centre in a narrow gap, and so a splitting of that size doesn't show a real distortion. A guest's move off its site may be false too. Orbitals are Kohn–Sham ones at the supercell's one k-point, which misses the band edges, and count from that functional's own valence-band top with no correction for the cell's charge, so they aren't transition levels. The nearest atoms needn't all be bonded.", "host_band_edges_on_r²SCAN's_structure_with_the_mean_potentials_aligned": {"r²SCAN": {"valence_band_top_eV": 0.0, "conduction_band_bottom_eV": 2.61}, "HSE06": {"valence_band_top_eV": -0.48, "conduction_band_bottom_eV": 2.66}}, "host_static_permittivity_in_r²SCAN_principal_values": [9.8, 9.8, 10.4], "r²SCAN": {"moments_and_shares": "within VASP's atomic spheres", "nearest_atoms_of_the_replaced_atom_Å": {"C": [1.88, 1.88, 1.88, 1.89]}, "by_charge": {"+1": {"nearest_atoms_Å": {"C": [2.22, 2.22, 2.24, 2.27]}, "guest_off_its_site_Å": 0.21, "largest_move_of_a_host_atom_Å": 0.43, "the_cell's_moment_μB": 2, "moment_on_the_guest_μB": 0.36, "highest_filled_orbital": {"eV": -0.18, "percent_on_the_guest": 24}, "lowest_empty_orbital": {"eV": 0.27, "percent_on_the_guest": 30}}, "0": {"nearest_atoms_Å": {"C": [2.21, 2.21, 2.23, 2.27]}, "guest_off_its_site_Å": 0.2, "largest_move_of_a_host_atom_Å": 0.43, "the_cell's_moment_μB": 1, "moment_on_the_guest_μB": 0.18, "highest_filled_orbital": {"eV": 0.04, "percent_on_the_guest": 30}, "lowest_empty_orbital": {"eV": 0.51, "percent_on_the_guest": 30}}, "-1": {"nearest_atoms_Å": {"C": [2.21, 2.21, 2.21, 2.24]}, "guest_off_its_site_Å": 0.07, "largest_move_of_a_host_atom_Å": 0.35, "the_cell's_moment_μB": 0, "highest_filled_orbital": {"eV": 0.29, "percent_on_the_guest": 28}, "lowest_empty_orbital": {"eV": 3.01, "percent_on_the_guest": 3}}}}, "HSE06": {"moments_and_shares": "Hirshfeld's and Voronoi's, in our DFT code", "nearest_atoms_of_the_replaced_atom_Å": {"C": [1.88, 1.88, 1.88, 1.89]}, "by_charge": {"+1": {"nearest_atoms_Å": {"C": [2.21, 2.22, 2.23, 2.27]}, "guest_off_its_site_Å": 0.23, "largest_move_of_a_host_atom_Å": 0.43, "the_cell's_moment_μB": 2, "moment_on_the_guest_μB": 0.24, "highest_filled_orbital": {"eV": -0.13, "percent_on_the_guest": 10}, "lowest_empty_orbital": {"eV": 0.75, "percent_on_the_guest": 11}}, "0": {"nearest_atoms_Å": {"C": [2.2, 2.21, 2.24, 2.26]}, "guest_off_its_site_Å": 0.19, "largest_move_of_a_host_atom_Å": 0.52, "the_cell's_moment_μB": 1, "moment_on_the_guest_μB": 0.12, "highest_filled_orbital": {"eV": -0.03, "percent_on_the_guest": 9}, "lowest_empty_orbital": {"eV": 1.3, "percent_on_the_guest": 10}}, "-1": {"nearest_atoms_Å": {"C": [2.21, 2.2, 2.21, 2.24]}, "guest_off_its_site_Å": 0.08, "largest_move_of_a_host_atom_Å": 0.35, "the_cell's_moment_μB": 0, "highest_filled_orbital": {"eV": 0.23, "percent_on_the_guest": 9}, "lowest_empty_orbital": {"eV": 3.55, "percent_on_the_guest": 1}}}}, "DD-RSH-CAM": {"moments_and_shares": "Hirshfeld's and Voronoi's, in our DFT code", "nearest_atoms_of_the_replaced_atom_Å": {"C": [1.88, 1.88, 1.88, 1.89]}, "by_charge": {"+1": {"nearest_atoms_Å": {"C": [2.21, 2.22, 2.23, 2.27]}, "guest_off_its_site_Å": 0.23, "largest_move_of_a_host_atom_Å": 0.43, "the_cell's_moment_μB": 2, "moment_on_the_guest_μB": 0.24, "highest_filled_orbital": {"eV": -0.11, "percent_on_the_guest": 10}, "lowest_empty_orbital": {"eV": 1.08, "percent_on_the_guest": 11}}, "0": {"nearest_atoms_Å": {"C": [2.2, 2.21, 2.23, 2.26]}, "guest_off_its_site_Å": 0.2, "largest_move_of_a_host_atom_Å": 0.51, "the_cell's_moment_μB": 1, "moment_on_the_guest_μB": 0.12, "highest_filled_orbital": {"eV": 0.0, "percent_on_the_guest": 9}, "lowest_empty_orbital": {"eV": 1.59, "percent_on_the_guest": 11}}, "-1": {"nearest_atoms_Å": {"C": [2.2, 2.2, 2.21, 2.24]}, "guest_off_its_site_Å": 0.08, "largest_move_of_a_host_atom_Å": 0.35, "the_cell's_moment_μB": 0, "highest_filled_orbital": {"eV": 0.23, "percent_on_the_guest": 9}, "lowest_empty_orbital": {"eV": 3.76, "percent_on_the_guest": 1}}}}}, "structure": {"host": {"relaxed_in": "r²SCAN", "relaxed_by": "our DFT code", "cell": {"a": 3.078, "c": 10.077}, "sites": [["Si", "2a", 0, 0, 0], ["Si", "2b", "1/3", "2/3", 0.2501], ["C", "2a", 0, 0, 0.1874], ["C", "2b", "1/3", "2/3", 0.4381]], "starting_structure": "a calculated one from the Alexandria database"}, "defect_in_r²SCAN": {"supercell_vectors_Å": [[0.0, 0.0, 10.077], [9.233, 5.331, 0.0], [0.0, 10.662, 0.0]], "the_16_nearest_atoms_from_the_guest_by_charge_Å": {"+1": [["C", -1.87, 1.07, -0.52], ["C", -0.01, -2.16, -0.52], ["C", 1.89, 1.09, -0.54], ["C", -0.01, 0.0, 2.27], ["C", -0.01, 0.0, -2.83], ["Si", -1.63, 0.93, -2.36], ["Si", -0.01, -1.88, -2.36], ["Si", 1.61, 0.93, -2.38], ["Si", 3.16, -0.01, 0.23], ["Si", 1.57, -2.74, 0.23], ["Si", 1.57, 2.74, 0.23], ["Si", -1.59, 2.73, 0.23], ["Si", -1.59, -2.74, 0.23], ["Si", -3.17, 0.0, 0.23], ["Si", 1.52, -0.89, 2.76], ["Si", -0.02, 1.76, 2.76]], "0": [["C", -1.77, 1.18, -0.59], ["C", 0.14, -2.13, -0.59], ["C", 1.87, 1.08, -0.55], ["C", 0.11, 0.06, 2.26], ["C", 0.1, 0.06, -2.9], ["Si", -1.5, 1.0, -2.41], ["Si", 0.12, -1.8, -2.41], ["Si", -3.05, 0.09, 0.17], ["Si", -1.45, -2.68, 0.17], ["Si", 1.71, 0.99, -2.36], ["Si", 1.7, -2.68, 0.16], ["Si", -1.47, 2.81, 0.16], ["Si", -1.43, -0.82, 2.73], ["Si", 1.69, 2.75, 0.15], ["Si", 3.22, 0.09, 0.15], ["Si", 1.65, -0.82, 2.71]], "-1": [["C", 1.83, 1.05, -0.67], ["C", 0.01, -2.11, -0.67], ["C", -1.83, 1.06, -0.67], ["C", 0.0, 0.0, 2.24], ["C", 0.0, 0.0, -3.01], ["Si", -1.6, 0.93, -2.46], ["Si", 0.0, -1.85, -2.46], ["Si", 1.6, 0.93, -2.46], ["Si", -1.54, -2.73, 0.05], ["Si", -3.13, 0.03, 0.05], ["Si", 1.59, 2.7, 0.06], ["Si", 3.13, 0.03, 0.06], ["Si", -1.59, 2.7, 0.05], ["Si", 1.55, -2.73, 0.06], ["Si", -1.54, -0.89, 2.64], ["Si", 0.0, 1.78, 2.64]]}}}, "notes": {"on all the methods": ["Charges from +1 to −1 were calculated, in a supercell of 96 atoms whose images lie 10.1 Å apart. There, at one mean-value k-point, away from Γ, VASP relaxed 45 defect structures with PBEsol, and then, with r²SCAN, the best at each charge that the defect held. A relaxation stops, often at its first step in the second functional, once it is predicted to gain under 4 meV more in the first or 8 meV in the second (16 after its first step), and that gain is counted. One that runs out of steps may have up to 50 meV left. The size correction (after Kumagai and Oba) uses a static permittivity of 9.8 to 10.4 by axis. Of the structures in PBEsol, 20 began from random distortions on the reported site, at charges of +1, 0 and −1. Where PBEsol left other forms near the best there, the lowest few were relaxed in r²SCAN too. That stage found no clearly lower state that is counted. Each of two sites of Si had its own search through the charges. The numbers here are for the site Si1, on which the defect costs least in r²SCAN, to within 0.05 eV, at a charge of 0.", "The levels on the other site are only for information, and are from r²SCAN's energies in the first supercell, counted from HSE06's valence-band top. On Si2 it costs 0.45 eV more in mid-gap, and has (+1/0) at 0.53 eV; (0/−1) at 1.06 eV.", "Only the nearest neighbours are listed, so longer bonds may be left out.", "An element's sites are numbered in the order in which the structure lists them.", "Every value leaves out spin–orbit coupling, which in r²SCAN hardly changes the host's gap.", "The host was relaxed with its symmetry kept. On a coarser k-mesh that both codes took, VASP's gap with the supercell's PAW files differs from our DFT code's in HSE06 by +0.004 eV (+0.1%), and in DD-RSH-CAM by +0.027 eV (+0.8%).", "DD-RSH-CAM's share of exact exchange comes from the electronic permittivity in r²SCAN, and wasn't made self-consistent. Fitted to the screening in the random-phase approximation on r²SCAN's bands, its inverse range is 1.45 Å⁻¹.", "The search can still miss a lower structure. In 91 settled defects of a random sample, twelve further random starting structures at each charge that they held lowered the least energy at some Fermi level by over 0.1 eV in 11, in r²SCAN's first supercell. The median of those falls was 0.4 eV (17% of the gap), and the largest 1.9 eV. Counting unstable charges too, 27 of 424 states fell by over 0.1 eV. This record's values include no such further random structures.", "To scale any error here, 0.1 eV is 3.2% of this crystal's gap in HSE06. The tests and other runs of ours that the methods' notes cite mostly used earlier builds of the programs."], "on r²SCAN": ["Aligned by the mean electrostatic potential, HSE06's valence-band top lies 0.48 eV below r²SCAN's, and its conduction-band bottom 0.05 eV above r²SCAN's, whose gap is 2.61 eV with the supercell's settings. Unless it is said below, a deep level stays put while those edges move, so its depth changes by that edge's shift.", "With r²SCAN, VASP also relaxed the states that are stable or nearly so in a larger supercell, of 184 atoms whose images lie 13.0 Å apart, and corrected them likewise. That changed their energies by −0.08 eV at +1, −0.09 eV at 0, −0.05 eV at 0 with the hole trapped, −0.06 eV at 0 with the hole trapped in another way and −0.11 eV at −1. The results include those changes, while the structures and the relaxation that follows a capture are the first cell's. Any other charge takes the change of the nearest one that was repeated without a trapped carrier. Counting from the valence-band top, the first cell alone gave (+1/0) at 0.47 eV; (0/−1) at 1.01 eV. A still larger cell might move the formation energy by up to as much again, either way.", "At a charge of −1, it has 4 C at 2.21 to 2.24 Å, where Si had 4 C at 1.88 Å. At a charge of 0, with one unpaired electron and 67% of the atoms' spin on two C and one Y, it has 4 C at 2.21 to 2.27 Å, where Si had 4 C at 1.88 Å. At a charge of +1, with two unpaired electrons and 68% of the atoms' spin on one Y and three C, it has 4 C at 2.22 to 2.27 Å, where Si had 4 C at 1.88 Å.", "At a charge of 0 the defect can capture an electron from the conduction-band bottom, which frees 2.15 eV. The atoms then move, by 1.6 amu^½ Å in mass-weighted distance, and give 0.34 eV to phonons, so the emission peaks at 1.81 eV. Of that relaxation, 0.09 eV is the correction for the cell's size, mostly for the ions' polarisation beyond it. The motion and its forces are only those within the cell. By the forces that set off that motion, the phonons' mean energy is 70 meV, and so the Huang–Rhys factor is 4.8. That makes the band 0.36 eV wide at half its height in the cold, and 0.39 eV at 300 K. The two states' parabolas cross 2.4 eV up, which is the classical barrier to capture without light. Any error in HSE06's gap passes into these energies. Stiff modes rule the phonons' mean energy, so the Huang–Rhys factor is a lower bound. In our tests of an earlier version of this method in GaN, emission peaks were 0.15 to 0.9 eV too low, or 4 to 26% of its gap.", "The supercell's shape and volume were held, and the strain around this Y reaches its images, so the formation energies may be too high or too low.", "The level (+1/0) lies inside r²SCAN's own valence band, and would leave the gap if it moved with that edge to HSE06's. Where Y has a partly filled d shell, its levels are less sure, since r²SCAN misplaces such a shell. HSE06 often makes so wide a gap too narrow, by a few tenths of an eV or, in the widest, by over 2 eV, so levels may lie further from one edge or both than is given, and one just inside the true gap may be missed. The edges' error also passes into the formation energies of charged states, and of those with a shallow or localised carrier.", "The chemical potentials rest on energies at 0 K in r²SCAN, by our DFT code, of the elements, the host and any competing phases, each relaxed within its symmetry and searched for lower magnetic states in small cells. Those phases were picked from lists of known and predicted crystals by earlier calculations and learned potentials' estimates, so one may have been missed. Unmeasured cells that seem to be only the host with a little of the guest weren't counted.", "The potentials depend on a compound of which our lists have no measured structure. If it isn't really so stable, the defect would usually cost less."], "on HSE06": ["Our DFT code then relaxed the perfect cell and five of the defect's structures in HSE06, on the same lattice. The perfect cell's atoms hardly moved. The valence-band top and the gap of 3.14 eV are HSE06's by our DFT code for the crystal's own cell, whose atoms were relaxed likewise, but on a k-mesh and with its symmetry kept. That hardly changed the gap.", "At each structure's end our DFT code searched for a lower electronic state, with the net spin free. The atoms were held in that search, so it can miss a state that is lower only once they have moved. For the states that count it found none more than 0.03 eV lower.", "At a charge of +1 the defect was also relaxed from this hybrid's state at a charge of 0, with a further hole put on another C nearby, which gave no clearly lower state with that hole trapped.", "With r²SCAN, VASP also relaxed the states that are stable or nearly so in a larger supercell, of 184 atoms whose images lie 13.0 Å apart, and corrected them likewise. That changed their energies by −0.08 eV at +1, −0.09 eV at 0 and −0.11 eV at −1. HSE06 wasn't run in that cell, and its energies at those charges are given the same changes. Any other charge takes the change of the nearest one that was repeated without a trapped carrier. Where its own hole is spread and not trapped, that state takes the change of the one without it.", "Counting from the valence-band top, the study from r²SCAN's energies, in the same gap, has (+1/0) at 0.45 eV; (0/−1) at 0.99 eV.", "At a charge of −1, it has 4 C at 2.20 to 2.24 Å, where Si had 4 C at 1.88 Å. At a charge of 0, with one unpaired electron and 46% of the atoms' spin on one C, it has 4 C at 2.20 to 2.26 Å, where Si had 4 C at 1.88 Å. At a charge of +1, with two unpaired electrons and 60% of the atoms' spin on three C and one Y, it has 4 C at 2.21 to 2.27 Å, where Si had 4 C at 1.88 Å.", "The defect's own relaxation in HSE06 gained 0.01 eV at +1, 0.07 eV at 0 and 0.00 eV at −1.", "Of that relaxation, 0.09 eV is the correction for the cell's size, mostly for the ions' polarisation beyond it. The motion and its forces are only those within the cell. By the forces that set off that motion, the phonons' mean energy is 77 meV, and so the Huang–Rhys factor is 6.6. That makes the band 0.47 eV wide at half its height in the cold, and 0.49 eV at 300 K. The two states' parabolas cross 1.7 eV up, which is the classical barrier to capture without light. Any error in HSE06's gap passes into these energies. Stiff modes rule the phonons' mean energy, so the Huang–Rhys factor is a lower bound. This hybrid's light, as it's calculated here, wasn't checked against measurement.", "HSE06 often makes so wide a gap too narrow, by a few tenths of an eV or, in the widest, by over 2 eV, so levels may lie further from one edge or both than is given, and one just inside the true gap may be missed.", "The search can miss holes that are trapped on separate anions, and the hybrid was given a further start for them only where its notes say so, on one choice of atoms. So a state with several holes may lie lower than any here, by some tenths of an eV or more, which would move or add levels on the valence band's side.", "A further hole began with its spin parallel to the others. "], "on DD-RSH-CAM": ["Our DFT code then relaxed the perfect cell and five of the defect's structures in DD-RSH-CAM, on the same lattice. The perfect cell's atoms hardly moved. The valence-band top and the gap of 3.34 eV are DD-RSH-CAM's by our DFT code for the crystal's own cell, whose atoms were relaxed likewise, but on a k-mesh and with its symmetry kept. That hardly changed the gap. DD-RSH-CAM's share of exact exchange falls from 100% at short range to 15% at long range, which is the inverse of the crystal's electronic permittivity, and is half way between at 0.3 Å.", "At each structure's end our DFT code searched for a lower electronic state, with the net spin free. The atoms were held in that search, so it can miss a state that is lower only once they have moved. For the states that count it found none more than 0.03 eV lower.", "At a charge of +1 the defect was also relaxed from this hybrid's state at a charge of 0, with a further hole put on another C nearby, which gave no clearly lower state with that hole trapped.", "With r²SCAN, VASP also relaxed the states that are stable or nearly so in a larger supercell, of 184 atoms whose images lie 13.0 Å apart, and corrected them likewise. That changed their energies by −0.08 eV at +1, −0.09 eV at 0 and −0.11 eV at −1. DD-RSH-CAM wasn't run in that cell, and its energies at those charges are given the same changes. Any other charge takes the change of the nearest one that was repeated without a trapped carrier. Where its own hole is spread and not trapped, that state takes the change of the one without it.", "As the Fermi level rises through the gap, the defect's charge goes from +1 to 0, then −1. (+1/0) lies 0.34 eV above the valence-band top and 2.99 eV below the conduction-band bottom. (0/−1) lies 0.97 eV above the valence-band top and 2.37 eV below the conduction-band bottom.", "Counting from the valence-band top, the study from r²SCAN's energies, in HSE06's gap of 3.1 eV, has (+1/0) at 0.45 eV; (0/−1) at 0.99 eV. That puts (+1/0) 2.69 eV and (0/−1) 2.15 eV below HSE06's conduction-band bottom.", "At a charge of −1, it has 4 C at 2.20 to 2.24 Å, where Si had 4 C at 1.88 Å. At a charge of 0, with one unpaired electron and 46% of the atoms' spin on one C, it has 4 C at 2.20 to 2.26 Å, where Si had 4 C at 1.88 Å. At a charge of +1, with two unpaired electrons and 61% of the atoms' spin on three C and one Y, it has 4 C at 2.21 to 2.27 Å, where Si had 4 C at 1.88 Å.", "The defect's own relaxation in DD-RSH-CAM gained 0.01 eV at +1, 0.08 eV at 0 and 0.00 eV at −1.", "At a charge of 0 the defect can capture an electron from the conduction-band bottom, which frees 2.37 eV. The atoms then move, by 1.7 amu^½ Å in mass-weighted distance, and give 0.48 eV to phonons, so the emission peaks at 1.88 eV. Of that relaxation, 0.09 eV is the correction for the cell's size, mostly for the ions' polarisation beyond it. The motion and its forces are only those within the cell. By the forces that set off that motion, the phonons' mean energy is 75 meV, and so the Huang–Rhys factor is 6.4. That makes the band 0.45 eV wide at half its height in the cold, and 0.47 eV at 300 K. The two states' parabolas cross 1.8 eV up, which is the classical barrier to capture without light. Any error in DD-RSH-CAM's gap passes into these energies. Stiff modes rule the phonons' mean energy, so the Huang–Rhys factor is a lower bound. This hybrid's light, as it's calculated here, wasn't checked against measurement.", "The search can miss holes that are trapped on separate anions, and the hybrid was given a further start for them only where its notes say so, on one choice of atoms. So a state with several holes may lie lower than any here, by some tenths of an eV or more, which would move or add levels on the valence band's side.", "A further hole began with its spin parallel to the others. "]}, "run_times": ["HSE06 single point, with a search for lower states, in our DFT code (96 atoms): 147 s on 8 vCPUs (AMD EPYC).", "HSE06 relaxation, with a search for lower states, in our DFT code, 2 runs (96 atoms): 65 to 642 s each on 8 vCPUs (AMD EPYC).", "HSE06 band edges of the host in our DFT code, 2 runs (8 atoms): 6 to 9 s each on 16 vCPUs (AMD EPYC).", "HSE06 relaxation of the host's own cell in our DFT code (8 atoms): 11 s on 8 vCPUs (AMD EPYC).", "HSE06 relaxation, with a search for lower states, in our DFT code, 4 runs (96 atoms): 12 to 34 s each on one H200.", "DD-RSH-CAM single point, with a search for lower states, in our DFT code (96 atoms): 237 s on 8 vCPUs (AMD EPYC).", "DD-RSH-CAM relaxation, with a search for lower states, in our DFT code, 2 runs (96 atoms): 75 to 3,194 s each on 8 vCPUs (AMD EPYC, Intel Xeon).", "DD-RSH-CAM band edges of the host in our DFT code, 2 runs (8 atoms): 7 to 9 s each on 16 vCPUs (AMD EPYC).", "DD-RSH-CAM relaxation of the host's own cell in our DFT code (8 atoms): 19 s on 8 vCPUs (AMD EPYC).", "DD-RSH-CAM relaxation, with a search for lower states, in our DFT code, 4 runs (96 atoms): 20 to 38 s each on one H200.", "HSE06 single point, with a search for lower states, in our DFT code (96 atoms): 9 s on one H200.", "DD-RSH-CAM single point, with a search for lower states, in our DFT code (96 atoms): 11 s on one H200.", "HSE06 single point of a reference in our DFT code, 2 runs (2 atoms): 7 to 70 s each on 8 vCPUs (AMD EPYC, Intel Xeon).", "r²SCAN single point, with a search for lower states, in our DFT code, 4 runs (96 atoms): 39 to 384 s each on 8 vCPUs (AMD EPYC, Intel Xeon).", "r²SCAN single point of a reference in our DFT code, 2 runs (2 atoms): 2 to 26 s each on 8 vCPUs (AMD EPYC, Intel Xeon).", "G₀W₀ of the host in our DFT code (8 atoms): 7 s on 16 vCPUs (AMD EPYC).", "G₀W₀ of a doped supercell in our DFT code (96 atoms): 137 s on 16 vCPUs (AMD EPYC)."]}